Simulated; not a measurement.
{"formula": "ZrNbO4", "space_group": "Cmmm", "property": "magnetic ordering temperature, exchange couplings and magnons", "method": {"name": "r²SCAN fit to collinear orders' energies, with a classical Monte Carlo", "program": "The DFT code and UppASD 6.0.2", "known_error": "On insulators in our tests, it came within a quarter of the measured ordering temperature for 8 of 17, and was mostly too high."}, "notes": ["These values belong to the calculated collinear order, which may well not be the real one, and another order would have others.", "The couplings are from the energies of collinear orders, with the relaxed crystal held. 18 runs were made, in cells of up to 24 atoms. The k-meshes have 60 to 144 points. The order's distortion, which is averaged out of the structure, is left out of these runs too. It lowers the calculated order, so the model can understate that order's stability and its ordering temperature.", "The Curie–Weiss temperature is much rougher than an ordering temperature, and can have the wrong sign where couplings compete.", "With the same couplings, quantum spins S would have mean-field and Curie–Weiss temperatures (S + 1)/S times as large as these classical ones.", "The remaining notes are on the crystal's structure and ground state.", "r²SCAN can choose the wrong magnetic order, or give one to a crystal that really has none."], "caution": "Some of these results are doubtful; see the notes after them.", "structure": {"cell": {"a": 6.793, "b": 6.861, "c": 3.2}, "sites": [["Zr", "2a", 0, 0, 0], ["Nb", "2c", 0.5, 0, 0.5], ["O", "4h", 0.1993, 0, 0.5], ["O", "4i", 0, 0.3077, 0]], "relaxed_in": "r²SCAN", "starting_structure": "a calculated one from the Alexandria database"}, "values": {"neel_temperature_K": null}, "ground_state": {"method": "r²SCAN", "program": "dft", "energy_above_hull_meV_per_atom": 105, "magnetic_order": "antiferromagnetic"}, "notes_on_the_results": {"notes": ["The fit is too poor for any of the figures below to be given as a value. Such a misfit comes from couplings of more than two spins, from orbitals that are filled differently in different orders, or from longer couplings than could be fitted.", "They are fitted to E = −Σ J e·e over pairs of unit vectors, so a positive J favours parallel spins. There are 6 couplings, out to 6.9 Å, which take in those of longer bonds. Of the couplings, 4 are too small to tell from none, and taken as none. The fit misses the energies by 4.9 meV per spin, where those energies span 53 meV per spin. The spins are Nb 1.0 μB, by the orders' net moments.", "The chief couplings in meV, each with the first atom's number of such neighbours and how their spins lie: Nb–Nb +19.6 (2 at 3.20 Å, parallel), −4.5 (2 at 6.79 Å, opposed).", "All of one atom's couplings add up to: Nb +48.3 meV. In such a sum each counts as positive where it favours this order. In the model, parallel spins lie 9.0 meV per spin above this order, with the structure held.", "In the model this order is stable against every small turn, so no spiral, canting or other order lies lower.", "In a classical Monte Carlo (UppASD) it orders at 63 K, against 187 K in mean field. In one direction its order has next to no stiffness, since its layers or chains are hardly coupled or since couplings cancel, and a lone layer or chain of such spins never quite orders. So the Monte Carlo's figure is only an estimate: the temperature at which the order spreads across the finite sample that was simulated, or across one of its layers. Whether and where the real crystal orders would depend on its anisotropy and on quantum fluctuations, which are left out. The Curie–Weiss temperature is +117 K for these classical spins.", "Magnons, by UppASD's linear spin-wave theory without anisotropy: their band is 175 meV wide, and long waves travel at 19 km/s in the fastest direction. The long waves' speed in the slowest direction couldn't be settled.", "The remaining notes are on the crystal's structure and ground state.", "Another structure of this formula, one from the Materials Project in space group C2/c, lies 26 meV per atom below the crystal.", "In its magnetic order, a distortion strains the crystal by up to 0.8% and shifts atoms by up to 0.05 Å, which is averaged out in the structure that is given.", "Without a U, the gap in r²SCAN of a compound with moments on an open d shell can be several times too narrow."]}, "run_times": {"this_property": ["r²SCAN single point, 10 runs (12 atoms, spin-polarised): from 7 s (126 k-points) to 40 s (144 k-points) on 4 vCPUs, summing to 3.0 min.", "r²SCAN single point, 8 runs (24 atoms, spin-polarised): from 7 s (72 k-points) to 16 s (60 k-points) on 16 vCPUs, summing to 96 s.", "UppASD, classical Heisenberg Monte Carlo temperature scan with the model's ground state and spin waves (2 spins and 4 couplings per cell, supercells of some thousands of spins): 13 s on 16 vCPUs (Intel Xeon).", "Together these used 41 vCPU-minutes."]}}